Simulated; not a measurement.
{"formula": "CsSnI2Br", "space_group": "P4/mmm", "property": "effective masses", "method": {"name": "r²SCAN+rVV10 without spin–orbit coupling or phonons, as the bare bands' conductivity masses, averaged over each edge's carriers at 300 K", "program": "The DFT code and BoltzTraP2 26.3.1"}, "notes": ["A carrier's mass is the harmonic mean over directions.", "The distance to the next band is the least at one k-point, among the states within 0.1 eV of the edge.", "A density-of-states mass gives the effective density of states at 300 K, and can lie under the conductivity mass where a band isn't parabolic.", "Spin–orbit coupling on its heavy atoms can change the masses markedly.", "The remaining notes are on the crystal's structure and ground state.", "With spin–orbit coupling a gap in r²SCAN+rVV10 is usually too narrow, so it needn't be nearer the real one than the gap without."], "caution": "Some of these results are doubtful; see the notes after them.", "structure": {"cell": {"a": 6.177, "c": 5.751}, "sites": [["Cs", "1a", 0, 0, 0], ["Sn", "1d", 0.5, 0.5, 0.5], ["I", "2e", 0, 0.5, 0.5], ["Br", "1c", 0.5, 0.5, 0]], "relaxed_in": "r²SCAN+rVV10", "starting_structure": "a calculated one, made by putting other elements into a structure from the Materials Project or the Crystallography Open Database and relaxing it with the learned potential PET-OMat"}, "values": {"electron_mass_mₑ": 0.17, "electron_masses_by_direction_mₑ": {"in the ab plane": 0.12, "along c": 0.92}, "electron_density_of_states_mass_mₑ": 0.52, "effective_density_of_conduction_states_at_300_K_per_cm3": 9.4e+18, "conduction_bottom_at": "A", "distance_to_the_next_conduction_band_eV": 0.0, "hole_mass_mₑ": 0.04, "hole_masses_by_direction_mₑ": {"in the ab plane": 0.033, "along c": 0.07}, "hole_density_of_states_mass_mₑ": 0.036, "effective_density_of_valence_states_at_300_K_per_cm3": 1.7e+17, "valence_top_at": "A", "distance_to_the_next_valence_band_eV": 2.26}, "ground_state": {"method": "r²SCAN+rVV10", "program": "dft", "energy_above_hull_meV_per_atom": 25, "magnetic_order": "none"}, "notes_on_the_results": {"notes": ["Two bands meet at the conduction bottom, to within 5 meV.", "Spin–orbit coupling may invert these bands, which would make these masses false.", "The gap of these bands, 0.26 eV, is well under HSE06's, 0.47, so a light band's mass is probably too light.", "The interpolation failed our checks on a uniform k-mesh of 250 points, so these masses are from one of 640, with any finer points near the band edges.", "The remaining notes are on the crystal's structure and ground state.", "The crystal's relaxation began in space group Cm with 5 atoms in the primitive cell, and ended within 0.03 Å of the higher symmetry of space group P4/mmm.", "In r²SCAN+rVV10, a gap as narrow as this crystal's is often half the real one, or less."], "on_the_method": {"known_error": "Spin–orbit coupling takes much of this crystal's gap, so these masses can be far off, which our tests don't cover."}}, "run_times": {"this_property": ["r²SCAN+rVV10 single point with band energies, 3 runs (5 atoms, 96 k-points): from 10 s (bands at 1 k-point) to 23 s (bands at 78 k-points) on 4 vCPUs (Intel Xeon), summing to 50 s.", "r²SCAN+rVV10 single point with band energies, 10 runs (5 atoms, 96 k-points): from 9 s (bands at 180 k-points) to 30 s (bands at 763 k-points) on 16 vCPUs, summing to 2.8 min.", "BoltzTraP2, band interpolation and Boltzmann transport (5 atoms, 4 bands, 606 irreducible k-points): 6 s on 4 vCPUs (AMD EPYC).", "BoltzTraP2, band interpolation and Boltzmann transport (5 atoms, 4 bands, 1,696 irreducible k-points): 1.9 min on 32 vCPUs (AMD EPYC).", "Together these used 1.8 vCPU-hours."]}}